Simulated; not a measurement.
{"material": "amorphous Al₀.₆Er₀.₄O₁.₅ on GaN", "family": "amorphous insulators on GaN and silicon carbide", "design": {"channel": "GaN", "host": "Al", "guest": "Er", "share": 0.4, "nitrogen": 0}, "what": "band alignment of amorphous Al₀.₆Er₀.₄O₁.₅ on GaN(0001)", "method": "The line-up is the mean of 10 stacks in r²SCAN, and the insulator's edges are the median of 6 vibrating cells in dielectric-dependent PBE0. All were quenched with the learned potential PET-MAD. The channel's edges are HSE06's, with spin–orbit coupling. The code is our DFT code, but for the channel's lattice and spin–orbit shift and the permittivity, which are VASP's. The interfaces are abrupt, with no interlayer. A stack has a gap if r²SCAN gives it over 0.3 eV at its one k-point. The others are averaged in, and the barriers are unsound if they are the majority. The optical permittivity is from r²SCAN in VASP.", "check_against_measurements": {"summary": "Barriers for holes were compared with 18 photoemission values from three groups, mostly of simple oxides on GaN. A change of insulator within one group's values was 0.63 eV off, against 1.03 eV for predicting no change, but among the metal oxides alone it was hardly better than predicting no change. Barriers for electrons failed the same check (1.6 eV off, no better than no change), and oxynitrides, the interface's own dipole and the other properties are unchecked.", "properties": {"barrier for holes": {"bar": "missed, with an error in a change of 0.63 eV, where 0.5 was allowed and predicting no change gives 1.03", "least_change_taken_as_resolved": "0.65 eV"}}, "failed": {"barrier for electrons": "an error in a change of 1.63 eV, against a bar of 0.50 and 1.60 for predicting no change"}}, "known_limit": "Against 12 measured cases on GaN and SiC, ten of this method's conduction edges were within about 0.8 eV, as often high as low. MgO's was about 3 eV too low, and that of an oxide of Al and Ti 1.5 eV too high. So a change in the barrier for electrons between insulators was no better than predicting none. Where our DFT code holds a lanthanide's 4f shell in the core, it uses pslibrary's PAW files with an added f projector. That projector was set by agreement with VASP, so a repeat in VASP isn't wholly independent.", "caveats": ["The learned potential treated Er as Y. DFT has Er with its 4f shell in the core, so the edges leave out any 4f levels.", "By our own rule, a cell is partly crystallised if its cations' strongest Bragg peak is over half a perfect crystal's. Glassy ones have 0.15 to 0.4 of it, and some lie between.", "The hybrid's gaps of these glasses can miss those of real films by about 2 eV either way. Silica's is 9.9 eV against a measured 8.9 (Afanas'ev and Stesmans, 2000), and MgO's barriers on GaN are 2.3 eV for holes and 0.1 for electrons, against a measured 1.2 and 2.8 (Supardan and colleagues, 2019)."], "against_photoemission": "This very pair wasn't compared. In the check's Al₂O₃ on GaN, the insulator's conduction edge over the channel's valence edge is 0.13 eV above the median of 3 series of measurements (whose values span 0.8 eV), and the barrier for holes is within 0.1 eV of the median of 2 series of measurements (whose values span 0.8 eV). In the check's Al₀.₆₄Ti₀.₃₆O₁.₆₈ on GaN, the insulator's conduction edge over the channel's valence edge is 1.55 eV above one group's measured value, and the barrier for holes is 0.66 eV above one group's measured value. This design may miss by another amount.", "percent_of_stacks_with_a_gap": 100.0, "channel_gap_ev": 3.154, "values": {"electron_barrier_ev": 1.861, "hole_barrier_ev": 1.528, "insulator_gap_ev": 6.543, "density_g_cm3": 5.586, "optical_permittivity": 3.101}, "standard_errors_of_sampling": {"electron_barrier_ev": 0.094, "hole_barrier_ev": 0.078, "insulator_gap_ev": 0.047, "density_g_cm3": 0.076, "optical_permittivity": 0.037}, "partly_crystallised_but_counted_with_the_rest": {"stacks": "0 of 10", "cells_of_the_glass": "0 of 6"}, "definitions": "The barrier for holes is the channel's valence edge less the insulator's, and that for electrons is the insulator's conduction edge less the channel's. By our own rule, the glass's valence edge passes over one filled level for every 20 anions, which in oxides usually puts it 0.2 to 0.7 eV under the highest, and with nitrogen can put it further. Its conduction edge passes over up to as many empty levels that are spread over fewer than ten atoms.", "run_times": ["r²SCAN and HSE06 on the channel's crystal in our DFT code (4 atoms): 11 s on 16 vCPUs (Intel Xeon).", "melt, quench and vibrations of the glass with PET-MAD, 6 runs (110 atoms): 2,093 to 2,158 s each on 4 vCPUs (AMD EPYC).", "r²SCAN relaxation of the glass in our DFT code, 6 runs (110 atoms): 193 to 524 s each on 16 vCPUs (AMD EPYC, Intel Xeon).", "levels of the glass in our DFT code, once with HSE06 and twice with dielectric-dependent PBE0, 6 runs (110 atoms): 209 to 415 s each on 16 vCPUs (AMD EPYC, Intel Xeon).", "melt and quench of the insulator on the channel with PET-MAD, 10 runs (297 atoms): 701 to 1,843 s each on 16 vCPUs (AMD EPYC, Intel Xeon).", "r²SCAN relaxation of the stack in our DFT code, 10 runs (387 atoms): 411 to 1,306 s each on 16 vCPUs (Intel Xeon)."]}